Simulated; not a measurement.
{"formula": "CuCrSnTe4", "space_group": "Imma", "property": "Mössbauer parameters", "of": {"nucleus": "119Sn"}, "method": {"name": "r²SCAN+rVV10", "program": "dft", "known_error": "In our tests its isomer shifts missed 27 measured ones by 0.12 mm/s on average, and its splittings were typically a quarter off, and too large for tin(II)."}, "notes": ["The parameters are for atoms at rest. Velocities are for the γ ray of 23.87 keV. The splitting has the sign of eQVzz, for the excited level's tabulated quadrupole moment Q of −132 mb (Stone, IAEA, INDC(NDS)-0833, 2021).", "The hyperfine field rests on the calculated magnetic order, leaves out its orbital and dipolar parts, and isn't given as a value. At Sb in Pd₂MnSb it was 15% too large (Phys. Rev. C 13, OSTI 7362589).", "The isomer shift is against CaSnO₃ or SnO₂, from the density at the nucleus by a straight line that is fitted to the measured shifts of 27 sites. How well it ranks similar crystals hasn't been tested.", "Spin–orbit coupling is left out, which can move the gradients at and beside Sn and Te. In our tests it moved some heavy elements' by next to nothing, and Bi's in Bi₂Se₃ by over half.", "The gradients are those of the magnetic state, whose order, uneven filling of the orbitals or slight distortion can give a site a gradient or an asymmetry that the structure's symmetry forbids.", "Where the asymmetry is near 1, the signs and Vzz's axis say little.", "A range runs over a site's atoms, which the magnetic state makes differ.", "The remaining notes are on the crystal's structure and ground state.", "r²SCAN+rVV10 can give a metal moments that are too large, or that the real one lacks, and can choose the wrong order."], "values": {"sites": {"Sn": {"isomer_shift_mm_per_s": {"from": 1.98, "to": 2.01}, "quadrupole_splitting_mm_per_s": {"from": -0.07, "to": 0.11}, "Vzz_1e21_V_per_m2": {"from": -1.21, "to": 0.83}, "asymmetry": {"from": 0.67, "to": 0.93}, "contact_hyperfine_field_T": null}}}, "structure": {"cell": {"a": 8.113, "b": 8.165, "c": 11.554}, "sites": [["Cu", "4e", 0, 0.25, 0.6303], ["Cr", "4c", 0.25, 0.25, 0.25], ["Sn", "4a", 0, 0, 0], ["Te", "8h", 0, 0.0185, 0.2528], ["Te", "8i", 0.2419, 0.25, 0.4874]], "relaxed_in": "r²SCAN+rVV10", "starting_structure": "a calculated one, made by putting other elements into a structure from the Materials Project or the Crystallography Open Database and relaxing it with the learned potential PET-OMat"}, "ground_state": {"method": "r²SCAN+rVV10", "program": "dft", "energy_above_hull_meV_per_atom": 25, "magnetic_order": "antiferromagnetic"}, "notes_on_the_results": {"notes": ["At Sn, a coarser mesh of k-points changes the quadrupole splitting by 0.01 mm/s.", "At Sn the calculation gives a contact hyperfine field of size 0.0 to 19.8 T.", "By Löwdin's projections, Sn's valence shell holds 1.46 s and 2.26 p electrons, of which the p orbital along the axis of Vzz holds 0.76 electrons, and the two across it 0.75 each on average. These counts move charge from anions to cations, so they compare only between sites with like neighbours, and to about 0.03 electron. In our tests an imbalance of under 0.2 electron followed the gradient poorly. In a few test crystals an s electron was worth about +3.6 mm/s of shift, and a p electron −0.4.", "The remaining notes are on the crystal's structure and ground state.", "Spin–orbit coupling takes the ground state's density of states at the Fermi level from 0.22 to 0.15 per eV per atom."]}, "run_times": {"this_property": ["r²SCAN+rVV10 single point with electric field gradients, 2 runs (28 atoms, spin-polarised): 63 s (72 k-points) and 2.1 min (160 k-points) on 16 vCPUs (AMD EPYC).", "r²SCAN+rVV10 single point (28 atoms, 108 k-points, spin-polarised): 2.1 min on 16 vCPUs (AMD EPYC).", "Together these used 84 vCPU-minutes."]}}